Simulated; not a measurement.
{"formula": "VCo4Ge2", "space_group": "R-3m", "property": "electric field gradients and quadrupole couplings", "method": {"name": "r²SCAN", "program": "dft", "known_error": "In our tests on 74 crystals, none a known magnet or with a U, 83 quadrupole couplings lay typically 10% from the measured ones, but small ones can be far off, and in four salts with nearly degenerate d orbitals Fe's Mössbauer splittings were mostly 1.6 to 3 times too large."}, "notes": ["The gradients are for atoms at rest. Vzz is the tensor's principal value of largest size. A coupling is the size of eQVzz/h, for the isotope's tabulated quadrupole moment Q (Stone, IAEA, INDC(NDS)-0833, 2021). A site's number counts its element's sites in the structure's order.", "The gradients are those of the magnetic state, whose order, uneven filling of the orbitals or slight distortion can give a site a gradient or an asymmetry that the structure's symmetry forbids. Where it makes a site's atoms differ, the largest is given. An NQR line leaves out the hyperfine field of that order, which would split it.", "The remaining notes are on the crystal's structure and ground state.", "r²SCAN puts the magnetic metals Cr, Fe and Co too low in energy beside many of their compounds, so one that has been made can seem unstable, most of all where that element is among its competing phases.", "r²SCAN can give a metal moments that are too large, or that the real one lacks, and can choose the wrong order."], "caution": "Some of these results are doubtful; see the notes after them.", "values": {"sites": {"V": {"Vzz_1e21_V_per_m2": -0.61, "asymmetry": 0.3, "Vzz_axis": "towards a neighbouring Co", "isotope": "51V", "quadrupole_coupling_size_MHz": 0.761, "highest_NQR_line_MHz": 0.162}, "Co1": {"Vzz_1e21_V_per_m2": 0.51, "asymmetry": 0.88, "isotope": "59Co", "quadrupole_coupling_size_MHz": 5.2, "highest_NQR_line_MHz": 1.02}, "Co2": {"Vzz_1e21_V_per_m2": 1.46, "asymmetry": 0.93, "isotope": "59Co", "quadrupole_coupling_size_MHz": 14.9, "highest_NQR_line_MHz": 2.89}, "Ge": {"Vzz_1e21_V_per_m2": 0.82, "asymmetry": 0.01, "isotope": "73Ge", "quadrupole_coupling_size_MHz": 3.87, "highest_NQR_line_MHz": 0.645}}}, "structure": {"cell": {"a": 3.953, "c": 19.358}, "sites": [["V", "3a", 0, 0, 0], ["Co", "6c", 0, 0, 0.1233], ["Co", "6c", 0, 0, 0.3726], ["Ge", "6c", 0, 0, 0.2448]], "relaxed_in": "r²SCAN", "starting_structure": "a calculated one from the Alexandria database"}, "ground_state": {"method": "r²SCAN", "program": "dft", "energy_above_hull_meV_per_atom": 143, "magnetic_order": "antiferromagnetic"}, "notes_on_the_results": {"notes": ["By Löwdin's projections, V's d orbitals hold 3.99 electrons, and dxy + dx²−y² − (dxz + dyz)/2 − dz² is −0.04, with z along the axis of Vzz. These counts move charge from anions to cations, so they compare only between sites with like neighbours, and to about 0.03 electron. A positive imbalance makes Vzz more positive, but uneven p orbitals, which aren't counted, often outweigh it.", "At Co1, Co2 and Ge, a coarser mesh of k-points may change the gradient by up to a quarter, or by 0.04 × 10²¹ V/m² where it is small.", "Where the asymmetry is near 1, Vzz's sign and axis say little.", "The remaining notes are on the crystal's structure and ground state.", "In its magnetic order, a distortion strains the crystal by up to 2.7% and shifts atoms by up to 0.03 Å, which is averaged out in the structure that is given."]}, "run_times": {"this_property": ["r²SCAN single point with electric field gradients, 2 runs (14 atoms, spin-polarised): 42 s (504 k-points) and 1.8 min (1,024 k-points) on 16 vCPUs.", "r²SCAN single point (14 atoms, 504 k-points, spin-polarised): 2.0 min on 16 vCPUs (Intel Xeon).", "Together these used 71 vCPU-minutes."]}}